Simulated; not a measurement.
{"formula": "BiMnIrO6", "space_group": "P4_2nm", "property": "lattice thermal conductivity", "of": {"temperature_K": 300}, "method": {"name": "the phonons' Boltzmann equation with three-phonon, four-phonon and isotope scattering but none by electrons or spins, and wave-like tunnelling between branches, on forces from r²SCAN+U", "program": "The DFT code, phono3py 4.13 and FourPhonon 1.3, with our own scripts for the force constants", "known_error": "In our test on six metals, against the lattice's part in published calculations that have the electrons' scattering, three came within 15% and three were about 2 to 4 times too high, and four carbides and nitrides that we checked for their high values were 4 to 9 times too high."}, "notes": ["The crystal is taken as perfectly ordered, and any mixing of its elements on one kind of site, as in a solid solution, would usually lower the conductivity, and greatly if their masses differ widely.", "The conductivity is a mean over directions, for the perfect lattice as it is at 0 K, whether or not that survives to this temperature.", "The force constants were fitted to the forces in 40 randomly displaced supercells, without the long-range forces of Born charges, which need a gap.", "The forces are those of the antiferromagnetic state that was calculated, at 0 K. Heat that the spins carry is left out, and so is their scattering of phonons. That scattering would lower the lattice's part, above all where the spins are disordered.", "The strongest bonds set the cubic forces' share, which says little of a loosely held atom.", "The carriers' medians are weighted by the heat that each mode carries, and that of the free path needn't be the product of the other two. These medians follow whichever modes still carry the heat, so more scattering can raise them.", "Branches are counted from the lowest at each wavevector.", "The phonons' mesh has 405 wavevectors, and a listed mode's share of the heat is that of all its equivalent wavevectors together. The modes nearest Γ also stand for the longer waves that the mesh misses, so their shares, and those of the lowest frequencies, depend on the mesh.", "Tunnelling between branches is in the conductivity, and is left out of the shares of the heat and of the medians.", "The heat capacity and the diffusivity too are the vibrations' alone.", "The supercells' electrons are smeared by 0.2 eV, which weakens any anomaly that comes from the Fermi surface.", "Wavevectors q are in the reciprocal axes of the conventional cell.", "The vibrations are calculated without spin–orbit coupling, which can shift them with such heavy atoms.", "The remaining notes are on the crystal's structure and ground state.", "The magnetic orders were compared without spin–orbit coupling, which is strong on Ir, and can change which is lowest.", "r²SCAN+U can choose the wrong magnetic order, or give one to a crystal that really has none."], "caution": "Some of these results are doubtful; see the notes after them.", "structure": {"cell": {"a": 4.683, "c": 9.727}, "sites": [["Bi", "2a", 0, 0, 0], ["Mn", "2a", 0, 0, 0.3312], ["Ir", "2a", 0, 0, 0.6689], ["O", "4c", 0.1789, 0.1789, 0.5032], ["O", "4c", 0.1971, 0.1971, 0.822], ["O", "4c", 0.2092, 0.2092, 0.1742]], "relaxed_in": "r²SCAN+U (U = 1.7 eV on Mn)", "starting_structure": "a calculated one from the Alexandria database"}, "values": {"conductivity_W_per_m_K": 3.5, "conductivity_by_axis_W_per_m_K": {"a": 3.7, "b": 3.7, "c": 3.1}, "isotopically_pure_conductivity_W_per_m_K": 3.5, "conductivity_in_100_nm_grains_W_per_m_K": 2.8, "conductivity_by_axis_within_one_100_nm_grain_W_per_m_K": {"a": 3.1, "b": 3.1, "c": 2.1}, "frequency_below_which_heat_is_carried_in_100_nm_grains_cm-1": {"50%": 75, "90%": 245}, "percent_of_heat_by_the_lowest_three_branches_in_100_nm_grains": 49, "lattice_thermal_diffusivity_mm2_per_s": 1.3, "isochoric_heat_capacity_MJ_per_m3_K": 2.77, "heat_carriers": {"median_free_path_nm": 13, "median_speed_km_per_s": 2.3, "median_lifetime_ps": 5.8, "percent_of_heat_capacity_that_carries_half_the_heat": 1.6}, "frequency_below_which_heat_is_carried_cm-1": {"50%": 64, "90%": 181}, "percent_of_heat_by_frequency_cm-1": {"0 to 50": 39, "50 to 100": 36, "100 to 150": 10, "150 to 200": 5, "200 to 250": 2, "250 to 300": 2, "300 to 350": 1, "over 350": 5}, "percent_of_heat_by_branch": {"1": 19, "2": 17, "3": 21, "4": 8, "5": 11, "6": 2, "7 to 54": 22}, "modes_that_carry_the_most_heat": [{"branch": 3, "at": "q = (0, 0, 1/5)", "equivalent_wavevectors": 2, "frequency_cm-1": 40, "speed_km_per_s": 5.8, "lifetime_ps": 54, "percent_of_heat": 8.8}, {"branch": 3, "at": "q = (1/9, 0, 0)", "equivalent_wavevectors": 4, "frequency_cm-1": 35, "speed_km_per_s": 4.2, "lifetime_ps": 19, "percent_of_heat": 4.1}, {"branch": 1, "at": "q = (1/9, 0, 1/5)", "equivalent_wavevectors": 8, "frequency_cm-1": 26, "speed_km_per_s": 2.5, "lifetime_ps": 24, "percent_of_heat": 2.9}, {"branch": 2, "at": "q = (1/9, 0, 0)", "equivalent_wavevectors": 4, "frequency_cm-1": 31, "speed_km_per_s": 3.6, "lifetime_ps": 17, "percent_of_heat": 2.6}, {"branch": 5, "at": "q = (1/9, 0, 2/5)", "equivalent_wavevectors": 8, "frequency_cm-1": 85, "speed_km_per_s": 4.4, "lifetime_ps": 8.1, "percent_of_heat": 2.4}, {"branch": 1, "at": "q = (2/9, 1/9, 1/5)", "equivalent_wavevectors": 16, "frequency_cm-1": 41, "speed_km_per_s": 2.8, "lifetime_ps": 9.5, "percent_of_heat": 2.1}, {"branch": 2, "at": "q = (1/9, 0, 1/5)", "equivalent_wavevectors": 8, "frequency_cm-1": 32, "speed_km_per_s": 3.3, "lifetime_ps": 10.0, "percent_of_heat": 2.1}, {"branch": 2, "at": "q = (1/9, 1/9, 1/5)", "equivalent_wavevectors": 8, "frequency_cm-1": 39, "speed_km_per_s": 3.0, "lifetime_ps": 13, "percent_of_heat": 2.0}], "heat_capacity_weighted_anharmonic_linewidth_percent_of_frequency": 2.4, "cubic_forces_at_classical_thermal_displacements_percent_of_harmonic": 16, "four_phonon_percent_of_heat_carrying_phonons_scattering": 5, "tunnelling_percent_of_conductivity": 11}, "ground_state": {"method": "r²SCAN+U", "program": "dft", "energy_above_hull_meV_per_atom": 97, "magnetic_order": "antiferromagnetic", "kind_of_order_is_decided_in_this_method": false}, "notes_on_the_results": {"notes": ["In r²SCAN+U the crystal has no gap, or one of under 0.1 eV. Heat that electrons carry, which is most of a good metal's, is left out, and so is their scattering of phonons. In our test, InAs, InSb and black phosphorus, whose calculated gaps are under 0.1 eV, came within 13% of their measured conductivities. Cu, TiC and θ-TaN came within 15% of the lattice's part in published calculations that have that scattering, but W was 4 times as high. Al was about 2 to 3.5 times as high as published even without it. TiN, HfN, TaC and NbC, which were checked for their high values, were 4 to 9 times as high as published lattice parts.", "The conductivity would be 5% higher without four-phonon scattering, and 1% lower in the relaxation-time approximation.", "Our own correction for the longest sound waves, which phono3py's mesh samples poorly, gives 11% of the conductivity.", "The grains' walls are taken to scatter every phonon. The conductivity in grains includes 0.38 W/(m K) of tunnelling, which was calculated again with the walls' scattering added to the modes' widths. The values by axis within one grain include tunnelling.", "Tunnelling isn't calculated again for the mean values without four-phonon scattering and with one isotope of each element, but is held at 0.38 W/(m K).", "By the fitted force constants, the lowest optical mode at Γ is 57 cm⁻¹, moving the atoms mostly perpendicular to c, with 71% of its kinetic energy on Bi and 15% on Ir; and the lowest mode of the waves that double the cell, at Z, is 21 cm⁻¹, moving the atoms mostly perpendicular to c, with 44% of its kinetic energy on Bi, 31% on Ir and 16% on O. Under 40 cm⁻¹ the fit can be off by tens of cm⁻¹, and can hide a weak instability. A mode can be low because its atoms are heavy, so these shares needn't show which atom is held most loosely.", "A separate calculation of its harmonic spectrum, by frozen waves, found no imaginary mode at its own wavevectors.", "The remaining notes are on the crystal's structure and ground state.", "The magnetic order is undecided, since the lowest states are too close to rank with confidence.", "The crystal comes out as a metal with its U, which suits insulators: a U favours moments, and an order of charges or orbitals that would open a gap can be missed."]}, "run_times": {"this_property": ["Drawing of randomly displaced supercells: 3 s on 4 vCPUs (AMD EPYC).", "r²SCAN+U single point, 42 runs (spin-polarised): from 2.5 min (108 atoms, 18 k-points) to 10 min (180 atoms, 16 k-points) on 16 vCPUs (AMD EPYC), summing to 3.9 h.", "r²SCAN+U single point, 2 runs (180 atoms, 48 k-points, spin-polarised): 11 to 15 min each on 32 vCPUs (AMD EPYC).", "phono3py and FourPhonon, phonon Boltzmann transport with three-phonon scattering and randomly sampled four-phonon processes, after a fit of force constants to given forces (18 atoms, 405 three-phonon q-points): 3.0 min on 16 vCPUs (AMD EPYC).", "Together these used 78 vCPU-hours."]}}